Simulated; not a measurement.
{"material": "amorphous Si₀.₆Ga₀.₄O₁.₈ on Si", "family": "amorphous insulators on silicon, germanium and other cubic channels", "design": {"channel": "Si", "host": "Si", "guest": "Ga", "share": 0.4, "nitrogen": 0}, "what": "one periodic stack of amorphous Si₀.₆Ga₀.₄O₁.₈ and Si(001), with two interfaces", "formula": "Ga18O97Si115", "method": "A stack is periodic, with two abrupt interfaces on Si(001), and has no native oxide, interlayer, hydrogen or fixed charge. The insulator has just enough extra anions to take the electrons of the faces' cut bonds. The insulator was melted and quenched between the faces by the learned potential PET-MAD, with every mass set to 25 u, under restraints that keep the channel whole, its back bonds free of anions, the anions apart and the film unpolarised. Then r²SCAN relaxed it for up to about eight steps at one k-point, with the channel's inner planes held, and lined up the two sides by the potentials at their atoms. The insulator's edges are medians over 6 cells of the glass alone, which PET-MAD quenched and r²SCAN relaxed. They are from PBE0 with 1/ε∞ of exact exchange, in one snapshot of PET-MAD's zero-point and 300 K vibrations. The channel's edges are HSE06's at r²SCAN's lattice, with the valence edge raised as spin–orbit coupling raises r²SCAN's. The code is our DFT code, but for the channel's lattice and spin–orbit shift and the glass's ε∞, which are VASP's.", "check_against_measurements": {"summary": "This method failed its check, against internal photoemission from one group on 12 channels and photoemission from seven groups on silicon. Between channels, a change in the insulator's conduction edge over the channel's valence edge was 0.68 eV off (root mean square), where 0.5 was allowed and predicting no change gives 0.70. A change of insulator was 0.69 eV off for electrons, against 0.64, and 0.87 for holes, against 0.92. Without silica, both were about twice as far off as predicting no change. Against internal photoemission, the conduction edges of insulators other than silica lay 0.5 eV too low on silicon, on average, and 0.5 eV too high on germanium. Barriers for holes were 0.7 eV too high on average, and Al₂O₃'s and HfO₂'s on silicon 0.9 to 2.3 eV too high. Nine of the alloy channels weren't compared, SiGe among them. The channel's gap, which the barrier for electrons subtracts, is unchecked, as are the density, the permittivity and the bonds.", "properties": {}}, "caveats": ["The potential feels no long-range field, and it sets where the ions near the interface end up, and so the interface's dipole. Melting eight pairs again in r²SCAN moved their mean barriers by up to 0.7 eV, and the standard errors leave that out.", "A stack has a gap if r²SCAN gives it over 0.3 eV at its one k-point. The others are averaged in, and the mean is unsound if they are the majority.", "By our own rule, a cell is partly crystallised if its cations' strongest Bragg peak is over half a perfect crystal's. Glassy ones have 0.15 to 0.4 of it, and some lie between.", "The hybrid's gaps of these glasses can miss those of real films by about 2 eV either way. Silica's is 9.9 eV against a measured 8.9 (Afanas'ev and Stesmans, 2000)."], "against_photoemission": "This very pair wasn't compared. In the check's Si₀.₆Hf₀.₄O₂ on Si, the insulator's conduction edge over the channel's valence edge is 0.28 eV above one group's measured value, and the barrier for holes is 1.22 eV above one group's measured value. In the check's SiO₂ on Si, the insulator's conduction edge over the channel's valence edge is 0.11 eV below the median of 3 series of measurements (whose values span 0.2 eV), and the barrier for holes is 1.13 eV above the median of 5 series of measurements (whose values span 0.5 eV). This design may miss by another amount.", "this_stack": {"electron_barrier_ev": 2.517, "hole_barrier_ev": 3.677, "r2scan_gap_at_one_k_point_ev": 1.368}, "mean_of_all_stacks": {"electron_barrier_ev": 1.903, "hole_barrier_ev": 4.294, "percent_with_a_gap": 50.0}, "partly_crystallised": false, "strongest_bragg_peak_of_the_cations": 0.29, "mean_atom_of_the_channel_faces": {"bonds_to_insulator_anions": 2.125, "bonds_to_insulator_cations": 0.0, "bonds_along_the_face": 0.0, "share_with_under_four_bonds": 0.0}, "largest_force_left_ev_angstrom": 0.232, "quench_ps": 13.8, "structure_from_learned_potential": {"lattice_angstrom": [[10.88, 0.0, 0.0], [0.0, 10.88, 0.0], [0.0, 0.0, 33.31]], "sites_fractional": [["Si", 0.0238, 0.0232, 0.4083], ["Si", 0.2297, 0.2329, 0.4122], ["Si", 0.9916, 0.5101, 0.4089], ["Si", 0.3071, 0.7762, 0.4074], ["Si", 0.4619, 0.0262, 0.4134], ["Si", 0.7127, 0.1602, 0.4037], ["Si", 0.5223, 0.5266, 0.4052], ["Si", 0.7376, 0.7279, 0.4014], ["Si", 0.1284, 0.3841, 0.3731], ["Si", 0.3602, 0.1363, 0.3655], ["Si", 0.135, 0.8712, 0.3731], ["Si", 0.3887, 0.6317, 0.3627], ["Si", 0.6223, 0.3536, 0.3741], ["Si", 0.8854, 0.1196, 0.3645], ["Si", 0.6469, 0.8869, 0.3649], ["Si", 0.8824, 0.628, 0.3627], ["Si", 0.0058, 0.2599, 0.3279], ["Si", 0.2458, 0.9973, 0.3271], ["Si", 0.0085, 0.7575, 0.327], ["Si", 0.2515, 0.5024, 0.328], ["Si", 0.4983, 0.2515, 0.3271], ["Si", 0.7618, 0.005, 0.3224], ["Si", 0.5086, 0.763, 0.3248], ["Si", 0.7487, 0.4896, 0.3287], ["Si", 0.125, 0.125, 0.2858], ["Si", 0.375, 0.375, 0.2858], ["Si", 0.125, 0.625, 0.2858], ["Si", 0.375, 0.875, 0.2858], ["Si", 0.625, 0.125, 0.2858], ["Si", 0.875, 0.375, 0.2858], ["Si", 0.625, 0.625, 0.2858], ["Si", 0.875, 0.875, 0.2858], ["Si", 0.0, 0.0, 0.245], ["Si", 0.25, 0.25, 0.245], ["Si", 0.0, 0.5, 0.245], ["Si", 0.25, 0.75, 0.245], ["Si", 0.5, 0.0, 0.245], ["Si", 0.75, 0.25, 0.245], ["Si", 0.5, 0.5, 0.245], ["Si", 0.75, 0.75, 0.245], ["Si", 0.125, 0.375, 0.2041], ["Si", 0.375, 0.125, 0.2041], ["Si", 0.125, 0.875, 0.2041], ["Si", 0.375, 0.625, 0.2041], ["Si", 0.625, 0.375, 0.2041], ["Si", 0.875, 0.125, 0.2041], ["Si", 0.625, 0.875, 0.2041], ["Si", 0.875, 0.625, 0.2041], ["Si", 0.0, 0.25, 0.1633], ["Si", 0.25, 0.0, 0.1633], ["Si", 0.0, 0.75, 0.1633], ["Si", 0.25, 0.5, 0.1633], ["Si", 0.5, 0.25, 0.1633], ["Si", 0.75, 0.0, 0.1633], ["Si", 0.5, 0.75, 0.1633], ["Si", 0.75, 0.5, 0.1633], ["Si", 0.125, 0.125, 0.1225], ["Si", 0.375, 0.375, 0.1225], ["Si", 0.125, 0.625, 0.1225], ["Si", 0.375, 0.875, 0.1225], ["Si", 0.625, 0.125, 0.1225], ["Si", 0.875, 0.375, 0.1225], ["Si", 0.625, 0.625, 0.1225], ["Si", 0.875, 0.875, 0.1225], ["Si", 0.0019, 0.0038, 0.0827], ["Si", 0.2464, 0.2464, 0.079], ["Si", 0.9942, 0.5049, 0.081], ["Si", 0.2444, 0.753, 0.0828], ["Si", 0.504, 0.9969, 0.0779], ["Si", 0.7451, 0.2595, 0.0777], ["Si", 0.4985, 0.5007, 0.0815], ["Si", 0.7563, 0.7501, 0.0828], ["Si", 0.1033, 0.3707, 0.0403], ["Si", 0.3817, 0.1283, 0.0359], ["Si", 0.1343, 0.8885, 0.0419], ["Si", 0.3579, 0.6167, 0.0441], ["Si", 0.6165, 0.3957, 0.0328], ["Si", 0.8778, 0.1241, 0.0414], ["Si", 0.6432, 0.8657, 0.0372], ["Si", 0.8803, 0.6399, 0.038], ["Si", 0.9711, 0.2613, 0.9949], ["Si", 0.2905, 0.9682, 0.9978], ["Si", 0.9906, 0.7932, 0.0014], ["Si", 0.2494, 0.4768, 0.0047], ["Si", 0.4658, 0.2834, 0.992], ["Si", 0.7805, 0.9872, 0.9979], ["Si", 0.4512, 0.7241, 0.9925], ["Si", 0.7047, 0.5831, 0.0006], ["O", 0.4498, 0.3323, 0.6997], ["Si", 0.6104, 0.3747, 0.5145], ["Si", 0.0254, 0.4225, 0.575], ["O", 0.7515, 0.1376, 0.4509], ["O", 0.1669, 0.3808, 0.5796], ["Si", 0.0407, 0.2228, 0.9114], ["Ga", 0.8886, 0.0259, 0.6734], ["Ga", 0.1777, 0.997, 0.9046], ["O", 0.4107, 0.8822, 0.7983], ["O", 0.2959, 0.2519, 0.4564], ["O", 0.4094, 0.918, 0.584], ["O", 0.4496, 0.3529, 0.7756], ["O", 0.4796, 0.2995, 0.8493], ["O", 0.359, 0.1172, 0.525], ["O", 0.7321, 0.0667, 0.9596], ["Si", 0.3737, 0.6132, 0.4774], ["O", 0.2041, 0.9168, 0.7298], ["Ga", 0.1853, 0.0452, 0.6934], ["Si", 0.4654, 0.4806, 0.6955], ["O", 0.5763, 0.0629, 0.8132], ["O", 0.8428, 0.603, 0.7261], ["O", 0.0402, 0.9514, 0.7909], ["Ga", 0.3852, 0.1284, 0.6516], ["O", 0.2833, 0.9529, 0.8612], ["Si", 0.9945, 0.5992, 0.4965], ["Si", 0.9612, 0.4887, 0.8833], ["O", 0.9172, 0.1378, 0.9129], ["O", 0.2934, 0.1774, 0.6941], ["O", 0.0103, 0.6443, 0.6714], ["Si", 0.792, 0.1838, 0.9349], ["O", 0.9979, 0.785, 0.7357], ["O", 0.6292, 0.033, 0.545], ["Si", 0.338, 0.8374, 0.8385], ["O", 0.4373, 0.7479, 0.8631], ["O", 0.9191, 0.7328, 0.6045], ["Si", 0.9174, 0.6179, 0.6344], ["O", 0.4531, 0.664, 0.9488], ["O", 0.6041, 0.7274, 0.0066], ["O", 0.8633, 0.4329, 0.4216], ["O", 0.5872, 0.4922, 0.5419], ["O", 0.7768, 0.9378, 0.5007], ["Ga", 0.192, 0.5879, 0.8421], ["Si", 0.4019, 0.6322, 0.6194], ["Si", 0.6491, 0.8897, 0.7056], ["O", 0.7847, 0.9409, 0.705], ["O", 0.8411, 0.2872, 0.9691], ["O", 0.4633, 0.696, 0.5048], ["O", 0.2143, 0.759, 0.8239], ["O", 0.2401, 0.9918, 0.9539], ["O", 0.3812, 0.1456, 0.7621], ["O", 0.5049, 0.1381, 0.6138], ["Si", 0.1198, 0.638, 0.9374], ["O", 0.7964, 0.7816, 0.4411], ["O", 0.0466, 0.5205, 0.5354], ["O", 0.9851, 0.7428, 0.5051], ["O", 0.5592, 0.9503, 0.6685], ["O", 0.0499, 0.8999, 0.8866], ["O", 0.843, 0.5699, 0.4907], ["O", 0.1243, 0.1287, 0.42], ["Si", 0.3627, 0.2746, 0.7378], ["O", 0.2893, 0.7076, 0.4504], ["Si", 0.2332, 0.4987, 0.7483], ["O", 0.1007, 0.5633, 0.7378], ["O", 0.8835, 0.885, 0.9837], ["Ga", 0.4713, 0.0573, 0.5595], ["O", 0.9669, 0.4982, 0.6111], ["O", 0.3315, 0.5076, 0.8654], ["O", 0.8746, 0.9336, 0.5681], ["O", 0.3613, 0.765, 0.6406], ["Si", 0.9879, 0.6449, 0.7194], ["O", 0.4051, 0.8657, 0.9933], ["O", 0.999, 0.567, 0.9229], ["O", 0.2836, 0.5209, 0.501], ["O", 0.8949, 0.1294, 0.5157], ["O", 0.8118, 0.4943, 0.8825], ["O", 0.6506, 0.7436, 0.6961], ["Si", 0.9763, 0.8707, 0.598], ["Si", 0.6938, 0.5536, 0.9053], ["Si", 0.8572, 0.2647, 0.5295], ["O", 0.0098, 0.3501, 0.8885], ["O", 0.049, 0.5577, 0.4528], ["Si", 0.5559, 0.9295, 0.7949], ["O", 0.2687, 0.5281, 0.7944], ["O", 0.2033, 0.547, 0.9643], ["Si", 0.7215, 0.6112, 0.6963], ["O", 0.7052, 0.7689, 0.5386], ["O", 0.6356, 0.6231, 0.4121], ["O", 0.5445, 0.5836, 0.8166], ["O", 0.6112, 0.0212, 0.3968], ["Ga", 0.4331, 0.455, 0.8214], ["O", 0.4478, 0.5193, 0.4474], ["O", 0.0741, 0.2431, 0.9595], ["O", 0.1515, 0.1552, 0.8898], ["O", 0.118, 0.856, 0.5818], ["O", 0.4136, 0.8855, 0.4154], ["O", 0.2587, 0.0126, 0.6435], ["O", 0.6078, 0.518, 0.7053], ["Ga", 0.2583, 0.8786, 0.6083], ["O", 0.0751, 0.7529, 0.9634], ["O", 0.9509, 0.9954, 0.4502], ["O", 0.5815, 0.9214, 0.7471], ["Ga", 0.3786, 0.616, 0.9043], ["Si", 0.8439, 0.0515, 0.4782], ["O", 0.663, 0.6816, 0.8814], ["Ga", 0.5213, 0.8447, 0.621], ["O", 0.5677, 0.4751, 0.9023], ["Ga", 0.8219, 0.7721, 0.4938], ["O", 0.9366, 0.3075, 0.5673], ["O", 0.725, 0.5811, 0.9525], ["Si", 0.0593, 0.9162, 0.745], ["O", 0.0204, 0.0348, 0.7133], ["Ga", 0.4787, 0.1966, 0.805], ["Ga", 0.6557, 0.0618, 0.6312], ["O", 0.2308, 0.3514, 0.7404], ["Si", 0.815, 0.4397, 0.467], ["O", 0.6732, 0.9072, 0.6037], ["Ga", 0.241, 0.5005, 0.5511], ["O", 0.4893, 0.2994, 0.5025], ["O", 0.5319, 0.6833, 0.5982], ["O", 0.705, 0.2399, 0.9015], ["O", 0.476, 0.0954, 0.4561], ["O", 0.7886, 0.1372, 0.6485], ["Si", 0.5769, 0.7019, 0.8427], ["O", 0.6717, 0.4113, 0.4709], ["O", 0.7796, 0.5909, 0.6515], ["Si", 0.4012, 0.192, 0.4854], ["O", 0.3522, 0.5466, 0.7208], ["O", 0.0307, 0.5502, 0.845], ["O", 0.7117, 0.2862, 0.5366], ["Ga", 0.5529, 0.3044, 0.9001], ["O", 0.2128, 0.6756, 0.9009], ["O", 0.3546, 0.3838, 0.9881], ["Ga", 0.5733, 0.6576, 0.5434], ["O", 0.4944, 0.2412, 0.9471], ["O", 0.3032, 0.6082, 0.5855], ["O", 0.9902, 0.9473, 0.6393], ["O", 0.4358, 0.5219, 0.6491], ["Si", 0.7289, 0.921, 0.5538], ["Ga", 0.3613, 0.7948, 0.7319], ["O", 0.9013, 0.3461, 0.4913], ["O", 0.6291, 0.8201, 0.8182], ["Ga", 0.0927, 0.8855, 0.8366]]}, "structure_after_r2scan": {"lattice_angstrom": [[10.88, 0.0, 0.0], [0.0, 10.88, 0.0], [0.0, 0.0, 33.31]], "sites_fractional": [["Si", 0.0168, 0.0156, 0.4078], ["Si", 0.2226, 0.2232, 0.4138], ["Si", 0.9792, 0.5, 0.4099], ["Si", 0.3021, 0.7678, 0.4082], ["Si", 0.4567, 0.0182, 0.4141], ["Si", 0.7093, 0.154, 0.4045], ["Si", 0.5167, 0.5191, 0.4061], ["Si", 0.7327, 0.7166, 0.4031], ["Si", 0.1252, 0.3799, 0.3746], ["Si", 0.3553, 0.1306, 0.3662], ["Si", 0.1317, 0.8652, 0.3735], ["Si", 0.3867, 0.6269, 0.3628], ["Si", 0.6169, 0.3486, 0.3745], ["Si", 0.8813, 0.1163, 0.3642], ["Si", 0.6463, 0.8796, 0.3663], ["Si", 0.8758, 0.6211, 0.3624], ["Si", 0.004, 0.2573, 0.3282], ["Si", 0.2422, 0.9929, 0.3272], ["Si", 0.0044, 0.7527, 0.3272], ["Si", 0.2483, 0.4995, 0.3282], ["Si", 0.4941, 0.247, 0.3274], ["Si", 0.7573, 0.0004, 0.3229], ["Si", 0.5073, 0.7605, 0.3256], ["Si", 0.7433, 0.4849, 0.3282], ["Si", 0.125, 0.125, 0.2858], ["Si", 0.375, 0.375, 0.2858], ["Si", 0.125, 0.625, 0.2858], ["Si", 0.375, 0.875, 0.2858], ["Si", 0.625, 0.125, 0.2858], ["Si", 0.875, 0.375, 0.2858], ["Si", 0.625, 0.625, 0.2858], ["Si", 0.875, 0.875, 0.2858], ["Si", 0.0, 0.0, 0.245], ["Si", 0.25, 0.25, 0.245], ["Si", 0.0, 0.5, 0.245], ["Si", 0.25, 0.75, 0.245], ["Si", 0.5, 0.0, 0.245], ["Si", 0.75, 0.25, 0.245], ["Si", 0.5, 0.5, 0.245], ["Si", 0.75, 0.75, 0.245], ["Si", 0.125, 0.375, 0.2041], ["Si", 0.375, 0.125, 0.2041], ["Si", 0.125, 0.875, 0.2041], ["Si", 0.375, 0.625, 0.2041], ["Si", 0.625, 0.375, 0.2041], ["Si", 0.875, 0.125, 0.2041], ["Si", 0.625, 0.875, 0.2041], ["Si", 0.875, 0.625, 0.2041], ["Si", 0.0, 0.25, 0.1633], ["Si", 0.25, 0.0, 0.1633], ["Si", 0.0, 0.75, 0.1633], ["Si", 0.25, 0.5, 0.1633], ["Si", 0.5, 0.25, 0.1633], ["Si", 0.75, 0.0, 0.1633], ["Si", 0.5, 0.75, 0.1633], ["Si", 0.75, 0.5, 0.1633], ["Si", 0.125, 0.125, 0.1225], ["Si", 0.375, 0.375, 0.1225], ["Si", 0.125, 0.625, 0.1225], ["Si", 0.375, 0.875, 0.1225], ["Si", 0.625, 0.125, 0.1225], ["Si", 0.875, 0.375, 0.1225], ["Si", 0.625, 0.625, 0.1225], ["Si", 0.875, 0.875, 0.1225], ["Si", 0.003, 0.0021, 0.0838], ["Si", 0.2469, 0.2449, 0.0799], ["Si", 0.9941, 0.5043, 0.0818], ["Si", 0.2454, 0.7517, 0.0838], ["Si", 0.5034, 0.9949, 0.0785], ["Si", 0.7469, 0.2577, 0.0784], ["Si", 0.4994, 0.4998, 0.082], ["Si", 0.7561, 0.7501, 0.0833], ["Si", 0.1042, 0.3689, 0.0424], ["Si", 0.3812, 0.1253, 0.0372], ["Si", 0.1341, 0.8858, 0.0438], ["Si", 0.3584, 0.616, 0.0455], ["Si", 0.6191, 0.3922, 0.0344], ["Si", 0.8791, 0.1208, 0.0428], ["Si", 0.6418, 0.8645, 0.038], ["Si", 0.8798, 0.6377, 0.039], ["Si", 0.978, 0.2569, 0.9973], ["Si", 0.2875, 0.9661, 0.9997], ["Si", 0.9915, 0.7906, 0.0032], ["Si", 0.2509, 0.4738, 0.0074], ["Si", 0.4682, 0.2814, 0.9955], ["Si", 0.7819, 0.9835, 0.9998], ["Si", 0.4491, 0.7208, 0.9933], ["Si", 0.7049, 0.5783, 0.0022], ["O", 0.4043, 0.2959, 0.703], ["Si", 0.5997, 0.3523, 0.5149], ["Si", 0.0051, 0.4028, 0.5756], ["O", 0.746, 0.1246, 0.451], ["O", 0.1454, 0.3573, 0.579], ["Si", 0.0444, 0.2249, 0.9131], ["Ga", 0.8625, 0.9765, 0.6769], ["Ga", 0.1842, 0.9992, 0.9057], ["O", 0.4079, 0.8837, 0.8031], ["O", 0.2853, 0.2364, 0.4583], ["O", 0.3841, 0.8839, 0.5839], ["O", 0.4785, 0.3641, 0.7824], ["O", 0.4821, 0.2869, 0.8546], ["O", 0.3485, 0.0946, 0.5255], ["O", 0.7356, 0.0666, 0.9622], ["Si", 0.3577, 0.5947, 0.4774], ["O", 0.1807, 0.8698, 0.7347], ["Ga", 0.162, 0.9926, 0.6943], ["Si", 0.4378, 0.4404, 0.6974], ["O", 0.5767, 0.0683, 0.8075], ["O", 0.8164, 0.5564, 0.7278], ["O", 0.0117, 0.9123, 0.794], ["Ga", 0.3103, 0.1704, 0.6347], ["O", 0.3103, 0.9537, 0.8726], ["Si", 0.9778, 0.5813, 0.4981], ["Si", 0.9619, 0.4913, 0.8856], ["O", 0.9221, 0.1386, 0.9168], ["O", 0.2275, 0.1419, 0.7025], ["O", 0.9753, 0.6259, 0.6729], ["Si", 0.7971, 0.1849, 0.9385], ["O", 0.9755, 0.7355, 0.7436], ["O", 0.604, 0.9959, 0.541], ["Si", 0.3414, 0.8428, 0.8444], ["O", 0.4407, 0.7464, 0.8669], ["O", 0.8823, 0.7052, 0.6051], ["Si", 0.886, 0.592, 0.6357], ["O", 0.4508, 0.6538, 0.9509], ["O", 0.6029, 0.7258, 0.0078], ["O", 0.8527, 0.4201, 0.4218], ["O", 0.589, 0.4698, 0.5427], ["O", 0.7626, 0.9182, 0.4974], ["Ga", 0.1953, 0.5842, 0.8402], ["Si", 0.3907, 0.5952, 0.6199], ["Si", 0.629, 0.8391, 0.7076], ["O", 0.7717, 0.8662, 0.7045], ["O", 0.8461, 0.2866, 0.9736], ["O", 0.4486, 0.6678, 0.5066], ["O", 0.2164, 0.7645, 0.8309], ["O", 0.2251, 0.9954, 0.9581], ["O", 0.3639, 0.1425, 0.7683], ["O", 0.4924, 0.102, 0.6124], ["Si", 0.121, 0.6326, 0.94], ["O", 0.8079, 0.7527, 0.4416], ["O", 0.0283, 0.4991, 0.5359], ["O", 0.9687, 0.7228, 0.5088], ["O", 0.5446, 0.8971, 0.6703], ["O", 0.0547, 0.9005, 0.8898], ["O", 0.8284, 0.5467, 0.4919], ["O", 0.1139, 0.1224, 0.4209], ["Si", 0.3049, 0.2255, 0.7337], ["O", 0.2808, 0.6963, 0.4504], ["Si", 0.2091, 0.476, 0.7489], ["O", 0.0707, 0.5163, 0.7344], ["O", 0.886, 0.8834, 0.9855], ["Ga", 0.4539, 0.0286, 0.5629], ["O", 0.9468, 0.4763, 0.6124], ["O", 0.3383, 0.5118, 0.8625], ["O", 0.8526, 0.9053, 0.5671], ["O", 0.3388, 0.7243, 0.6398], ["Si", 0.9587, 0.6051, 0.7208], ["O", 0.4005, 0.8624, 0.9935], ["O", 0.9969, 0.566, 0.9263], ["O", 0.2603, 0.5042, 0.4987], ["O", 0.887, 0.1055, 0.5157], ["O", 0.8128, 0.4972, 0.884], ["O", 0.6137, 0.691, 0.7052], ["Si", 0.9505, 0.8386, 0.598], ["Si", 0.6936, 0.5533, 0.9067], ["Si", 0.8441, 0.2401, 0.5286], ["O", 0.0101, 0.3521, 0.8907], ["O", 0.0341, 0.5465, 0.4536], ["Si", 0.5515, 0.9297, 0.7952], ["O", 0.2409, 0.5471, 0.7896], ["O", 0.1983, 0.5377, 0.9673], ["Si", 0.6924, 0.5646, 0.6991], ["O", 0.687, 0.7464, 0.5376], ["O", 0.6264, 0.6175, 0.4158], ["O", 0.5606, 0.5883, 0.8218], ["O", 0.6065, 0.0138, 0.3973], ["Ga", 0.4677, 0.4472, 0.8289], ["O", 0.4331, 0.5045, 0.446], ["O", 0.0793, 0.2492, 0.9612], ["O", 0.1539, 0.157, 0.8914], ["O", 0.0927, 0.8143, 0.5839], ["O", 0.4072, 0.8776, 0.4168], ["O", 0.2341, 0.97, 0.6467], ["O", 0.5843, 0.4637, 0.7066], ["Ga", 0.2338, 0.8468, 0.6103], ["O", 0.0794, 0.748, 0.9667], ["O", 0.9424, 0.9808, 0.4486], ["O", 0.5731, 0.8964, 0.7485], ["Ga", 0.3794, 0.6154, 0.9042], ["Si", 0.8342, 0.031, 0.4777], ["O", 0.6658, 0.6874, 0.8865], ["Ga", 0.4955, 0.8167, 0.6216], ["O", 0.5687, 0.4727, 0.9025], ["Ga", 0.8085, 0.756, 0.4956], ["O", 0.9155, 0.2887, 0.5673], ["O", 0.7237, 0.5755, 0.9544], ["Si", 0.0346, 0.87, 0.7483], ["O", 0.9948, 0.9799, 0.7156], ["Ga", 0.4812, 0.2069, 0.8024], ["Ga", 0.6251, 0.0317, 0.6361], ["O", 0.2105, 0.3286, 0.7516], ["Si", 0.8023, 0.419, 0.4673], ["O", 0.6493, 0.8817, 0.6036], ["Ga", 0.2254, 0.4681, 0.5488], ["O", 0.4715, 0.2869, 0.5049], ["O", 0.521, 0.6541, 0.6004], ["O", 0.7112, 0.2456, 0.9063], ["O", 0.4703, 0.0875, 0.4564], ["O", 0.7582, 0.0928, 0.6586], ["Si", 0.5826, 0.7102, 0.8468], ["O", 0.659, 0.388, 0.4703], ["O", 0.7504, 0.5582, 0.6536], ["Si", 0.3904, 0.1741, 0.4876], ["O", 0.3239, 0.5151, 0.7189], ["O", 0.0326, 0.5582, 0.8488], ["O", 0.6976, 0.2559, 0.5344], ["Ga", 0.5551, 0.2982, 0.9034], ["O", 0.2155, 0.669, 0.9047], ["O", 0.3563, 0.3805, 0.9918], ["Ga", 0.5584, 0.6324, 0.5455], ["O", 0.4985, 0.2372, 0.9511], ["O", 0.3097, 0.5606, 0.5822], ["O", 0.9629, 0.9163, 0.6388], ["O", 0.4223, 0.4859, 0.6504], ["Si", 0.7042, 0.8946, 0.5557], ["Ga", 0.3396, 0.7617, 0.7404], ["O", 0.888, 0.3222, 0.4903], ["O", 0.6284, 0.831, 0.8231], ["Ga", 0.0738, 0.8648, 0.8398]]}, "definitions": "The barrier for holes is the channel's valence edge less the insulator's, and that for electrons is the insulator's conduction edge less the channel's. By our own rule, the glass's valence edge passes over one filled level for every 20 anions, which in oxides usually puts it 0.2 to 0.7 eV under the highest, and with nitrogen can put it further. Its conduction edge passes over up to as many empty levels that are spread over fewer than ten atoms.", "run_times": ["r²SCAN and HSE06 on the channel's crystal in our DFT code (8 atoms): 26 s on 16 vCPUs (Intel Xeon).", "melt, quench and vibrations of the glass with PET-MAD, 6 runs (112 atoms): 2,393 to 4,398 s each on 4 vCPUs (AMD EPYC).", "r²SCAN relaxation of the glass in our DFT code, 6 runs (112 atoms): 117 to 2,294 s each on 16 vCPUs (AMD EPYC, Intel Xeon).", "levels of the glass in our DFT code, once with HSE06 and twice with dielectric-dependent PBE0, 6 runs (112 atoms): 257 to 358 s each on 16 vCPUs (AMD EPYC).", "melt and quench of the insulator on the channel with PET-MAD, 10 runs (230 atoms): 650 to 1,259 s each on 16 vCPUs (AMD EPYC, Intel Xeon).", "r²SCAN relaxation of the stack in our DFT code, 10 runs (230 atoms): 175 to 527 s each on 16 vCPUs (AMD EPYC, Intel Xeon)."]}